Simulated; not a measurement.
{"formula": "NaYF4", "space_group": "P4/mmm", "property": "effective masses", "method": {"name": "r²SCAN without spin–orbit coupling or phonons, as the bare bands' conductivity masses, averaged over each edge's carriers at 300 K", "program": "The DFT code and BoltzTraP2 26.3.1", "known_error": "In our tests against HSE06 with spin–orbit coupling, r²SCAN's mean masses were 8% off for the electrons of 12 semiconductors and 13% off for the holes of nine, which were mostly too light."}, "notes": ["A carrier's mass is the harmonic mean over directions.", "The distance to the next band is the least at one k-point, among the states within 0.1 eV of the edge.", "The remaining notes are on the crystal's structure and ground state.", "The gap of a halide in r²SCAN is typically 25 to 35% too narrow, by our tests."], "values": {"electron_mass_mₑ": 0.75, "electron_masses_by_direction_mₑ": {"in the ab plane": 0.72, "along c": 0.83}, "electron_density_of_states_mass_mₑ": 0.71, "effective_density_of_conduction_states_at_300_K_per_cm3": 1.5e+19, "conduction_bottom_at": "Γ", "distance_to_the_next_conduction_band_eV": 0.07, "hole_mass_mₑ": 2.8, "hole_masses_by_direction_mₑ": {"in the ab plane": 1.9, "along c": 20}, "hole_density_of_states_mass_mₑ": 3.6, "effective_density_of_valence_states_at_300_K_per_cm3": 1.7e+20, "valence_top_at": "M", "distance_to_the_next_valence_band_eV": 0.12}, "structure": {"cell": {"a": 3.789, "c": 5.451}, "sites": [["Na", "1a", 0, 0, 0], ["Y", "1d", 0.5, 0.5, 0.5], ["F", "4i", 0, 0.5, 0.2675]], "relaxed_in": "r²SCAN", "starting_structure": "a calculated one from the Alexandria database"}, "ground_state": {"method": "r²SCAN", "program": "dft", "energy_above_hull_meV_per_atom": 19, "magnetic_order": "none"}, "notes_on_the_results": {"notes": ["The remaining notes are on the crystal's structure and ground state.", "The crystal lies 19 meV per atom above another structure of this formula, one from the Materials Project in space group P1."]}, "run_times": {"this_property": ["r²SCAN single point with band energies, 5 runs (6 atoms, 108 k-points): from 5 s (bands at 75 k-points) to 9 s (bands at 320 k-points) on 4 vCPUs, summing to 32 s.", "BoltzTraP2, band interpolation and Boltzmann transport (6 atoms, 4 bands, 324 irreducible k-points): 10 s on 4 vCPUs (AMD EPYC).", "Together these used 2.8 vCPU-minutes."]}}